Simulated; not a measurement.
{"formula": "CaZn(SO4)2", "space_group": "P-3", "property": "orbital make-up of the electronic states", "method": {"name": "r²SCAN, with Löwdin's projections of the states", "program": "our DFT code", "known_error": "In our tests on 61 crystals, our DFT code and VASP agreed within 0.05 eV on a centre and 1 point on a share nine times in ten, but another choice of orbitals often changes a share by 10 to 60% of itself, and typically moves a centre by 0.1 eV, or by 0.3 for an early metal's d and 0.7 for a metal's p."}, "notes": ["Our DFT code projects the states on free atoms' orbitals, made orthogonal by Löwdin's method, and our own script averages over energy, so counts and shares are approximate.", "A shell's centre is the mean energy of the middle 80% of its filled states, over all its element's atoms, and its marks are the means around their 10% and 90% points. Its count includes its share of the bonds, so a formally empty shell has one too.", "What a shell has below the lowest energy that is counted, as in the 2s bands of N, O and F, is left out, so its count can be short.", "In our tests against measurement (in arXiv:1505.05245 and arXiv:2007.11150), r²SCAN put the d states of Zn and Cd 1.6 to 3.2 eV too high.", "Energies are from the valence-band top, and states are counted down to −12 eV, or −17 for Zn 3d. A shell may have gaps between its marks, so its centre is a mean and needn't be a level. Weight in a distant band can pull a mark far out, and the centre too.", "The shares of the highest filled and the lowest empty state are means over any states that are degenerate with them. Those within 0.3 eV can differ, since a flatter band nearby can outweigh that state.", "The empty d shell of Ca is projected on for the shares, and not for the counts.", "The d shell of Ca is wide enough to take in part of the neighbours' states, so its weight in the filled states can be too high.", "The remaining notes are on the crystal's structure and ground state.", "The gap in r²SCAN is typically 20 to 30% too narrow, by our tests."], "caution": "Some of these results are doubtful; see the notes after them.", "values": {"filled_shells": {"Zn 3d": {"electrons_per_atom": 10.0, "centre_eV": -3.73, "lower_mark_eV": -5.3, "upper_mark_eV": -1.9}, "S 3p": {"electrons_per_atom": 1.2, "centre_eV": -6.08, "lower_mark_eV": -7.3, "upper_mark_eV": -3.2}, "O 2p": {"electrons_per_atom": 5.0, "centre_eV": -2.89, "lower_mark_eV": -7.2, "upper_mark_eV": -0.4}}, "shares_within_0.3_eV_of_the_valence_band_top_percent": {"O 2p": 93, "Zn 3d": 5, "Ca 3d": 1, "the rest": 1}, "shares_within_0.3_eV_of_the_conduction_band_bottom_percent": {"O 2p": 7, "Ca 3d": 1, "the rest": 92}, "shares_of_the_highest_filled_state_percent": {"O 2p": 94, "Zn 3d": 5, "the rest": 1}, "shares_of_the_lowest_empty_state_percent": {"O 2p": 5, "Ca 3d": 1, "the rest": 94}}, "structure": {"cell": {"a": 4.957, "c": 6.814}, "sites": [["Ca", "1a", 0, 0, 0], ["Zn", "1b", 0, 0, 0.5], ["S", "2d", "1/3", "2/3", 0.2319], ["O", "2d", "1/3", "2/3", 0.0161], ["O", "6g", 0.1015, 0.3505, 0.3002]], "relaxed_in": "r²SCAN", "starting_structure": "a calculated one from the Alexandria database"}, "ground_state": {"method": "r²SCAN", "program": "our DFT code", "energy_above_hull_meV_per_atom": 55, "magnetic_order": "none"}, "notes_on_the_results": {"notes": ["The rest of the states lies in shells that aren't named, such as most elements' outer s, or in no orbital, as between the atoms. At the conduction-band bottom it is so large that the named shells are a poor description. Most metals' empty p shells aren't projected on, so their neighbours' counts and shares take in part of that weight."]}, "run_times": {"this_property": ["Our DFT code, r²SCAN single point with density of states, 2 runs (12 atoms, 144 k-points, 1,352-point k-mesh for the density of states): 12 to 14 s each on 16 vCPUs (AMD EPYC).", "Of these, the runs added for the analysis of the shells (methods run: r²SCAN) used 3.2 vCPU-minutes.", "Of these, the runs added for the analysis of the band edges (methods run: r²SCAN) used 3.7 vCPU-minutes.", "A calculation may also rest on runs that weren't added for it."]}}